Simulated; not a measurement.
{"formula": "Ag2NiTi2S6", "space_group": "P-31m", "property": "altermagnetism and spin splitting", "method": {"name": "r²SCAN", "program": "dft", "known_error": "Its classing of a given order agreed with a second analysis for all 137 antiferromagnets in our tests, so it is as sure as the calculated order and structure."}, "notes": ["The remaining notes are on the crystal's structure and ground state.", "r²SCAN's large moments can open a gap in a chalcogenide or pnictide of Fe, Co or Ni that is really a metal, as FeSe is, though a real gap may also be over twice as wide.", "r²SCAN can choose the wrong magnetic order, or give one to a crystal that really has none."], "values": {"is_altermagnet": false, "largest_spin_moment_within_a_sphere_μB": 1.33}, "structure": {"cell": {"a": 6.045, "c": 6.404}, "sites": [["Ag", "2c", "1/3", "2/3", 0], ["Ni", "1b", 0, 0, 0.5], ["Ti", "2d", "1/3", "2/3", 0.5], ["S", "6k", 0.329, 0, 0.2867]], "relaxed_in": "r²SCAN", "starting_structure": "a calculated one from the Alexandria database"}, "ground_state": {"method": "r²SCAN", "program": "dft", "energy_above_hull_meV_per_atom": 36, "magnetic_order": "antiferromagnetic"}, "notes_on_the_results": {"notes": ["In the calculated order, spins are parallel out to 6.04 Å, and opposed in all of the Ni–Ni pairs at 6.40 Å and in all at 8.81 Å. The real crystal's pattern can be another.", "It isn't an altermagnet, since a translation takes one spin's atoms to the other's, which makes the two spins' bands the same at every k-point. None of the orders that were searched is one."]}}